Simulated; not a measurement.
{"formula": "K3CdB5O10", "space_group": "P2_1/c", "property": "relaxed structure and ground state", "method": {"name": "BLYP", "program": "dft", "in_general": "The crystal is relaxed with density functional theory in a plane-wave PAW code, using BLYP, a GGA functional, with spin. DFT starts from a learned potential's guess (PET-MAD or PET-OMat) where that lies near the starting structure, and from the starting structure too where the guess goes far. A few collinear magnetic orders are tried wherever a moment survives, and the relaxation keeps the starting symmetry unless such an order lowers it. All this is at 0 K, for perfectly ordered crystals, without zero-point energy, spin–orbit coupling, a Hubbard U or long-range dispersion forces."}, "values": {"volume_Å3_per_atom": 15.49, "density_g_per_cm3": 2.5, "formation_energy_eV_per_atom": -2.363, "band_gap_eV": 3.52, "least_direct_gap_eV": 3.6, "magnetic_order": "none"}, "structure": {"cell": {"a": 8, "b": 19.78, "c": 8.668, "beta": 120.86}, "sites": [["K", "4e", 0.1841, 0.0749, 0.1234], ["K", "4e", 0.1799, 0.0781, 0.6468], ["K", "4e", 0.2494, 0.751, 0.0933], ["Cd", "4e", 0.3123, 0.6041, 0.3699], ["B", "4e", 0.1024, 0.1995, 0.3353], ["B", "4e", 0.3515, 0.2101, -0.0358], ["B", "4e", 0.3149, 0.5815, 1.0157], ["B", "4e", 0.317, 0.5829, 0.7308], ["B", "4e", 0.4617, 0.1656, 0.5187], ["O", "4e", 0.1548, 0.2312, 0.8633], ["O", "4e", 0.0868, 0.6843, 0.2668], ["O", "4e", 0.2489, 0.1508, 0.4153], ["O", "4e", 0.2406, 0.5548, 0.1119], ["O", "4e", 0.2506, 0.5553, 0.8415], ["O", "4e", 0.2428, 0.5568, 0.5637], ["O", "4e", 0.3868, 0.143, -0.0156], ["O", "4e", 0.4953, 0.24, 0.5352], ["O", "4e", 0.446, 0.6351, 0.0772], ["O", "4e", 0.4514, 0.6354, 0.798]], "relaxed_in": "BLYP", "starting_structure": "a measured one from the Crystallography Open Database", "before_relaxation": {"space_group": "P2_1/c", "cell": {"a": 7.671, "b": 19.177, "c": 8.287, "beta": 120.98}, "sites": [["K", "4e", 0.1346, 0.0781, 0.1411], ["K", "4e", 0.1557, 0.0655, 0.7015], ["K", "4e", 0.2741, 0.7474, 0.0544], ["Cd", "4e", 0.3726, 0.5973, 0.3479], ["B", "4e", 0.0626, 0.1896, 0.3656], ["B", "4e", 0.309, 0.2165, 0.0004], ["B", "4e", 0.3367, 0.5742, 0.9767], ["B", "4e", 0.3502, 0.5694, 0.6865], ["B", "4e", 0.4313, 0.1584, 0.5632], ["O", "4e", 0.108, 0.2398, 0.8995], ["O", "4e", 0.1278, 0.6717, 0.2573], ["O", "4e", 0.213, 0.1415, 0.4584], ["O", "4e", 0.2631, 0.5475, 0.0768], ["O", "4e", 0.2666, 0.5473, 0.794], ["O", "4e", 0.2968, 0.5353, 0.5273], ["O", "4e", 0.3392, 0.1478, 0.0156], ["O", "4e", 0.4624, 0.2343, 0.5782], ["O", "4e", 0.4744, 0.6282, 0.0375], ["O", "4e", 0.4754, 0.6268, 0.7457]]}}, "measured": ["The calculation began from the structure of COD 1563216 (Yu et al., Journal of Solid State Chemistry, 2011, doi:10.1016/j.jssc.2011.05.007)."], "notes_on_the_results": {"notes": ["Relaxed K₃CdB₅O₁₀: space group P2_1/c, 76 atoms in the primitive cell, 15.49 Å³ per atom, 2.50 g/cm³", "Neighbours: K1 has 6 O at 2.74 to 3.07 Å [1 more O at 3.52 Å]. K2 has 7 O (5 at 2.72 to 2.97 and 2 at 3.53 to 3.62 Å) [1 more O at 3.74 Å]. K3 has 7 O (6 at 2.75 to 2.82 and 1 at 3.46 Å) [1 more O at 3.63 Å]. Cd has 4 O (1 at 2.21, 1 at 2.22 and 2 at 2.23 Å) [CdO₄, with angles of 98 to 123°]. B1, B2, B3 and B4 have 3 O at 1.34 to 1.42 Å. B5 has 4 O at 1.49 Å. O1 has 2 B at 1.42 Å (122° apart) and 1 K at 3.46 Å. O2, O4, O6 and O7 have 1 B at 1.34 to 1.36 Å, 1 Cd at 2.21 to 2.23 Å (B–O–Cd 119 to 147°) and 2 K at 2.72 to 2.97 Å. O3, O8, O9 and O10 have 2 B at 1.39 to 1.49 Å (125 to 126° apart) and 2 K at 2.74 to 3.00 Å. O5 has 2 B at 1.42 Å (121° apart) and 2 K at 3.07 and 3.53 Å. The shortest K–B distance is 3.28 Å, K–Cd 3.63 Å and K–K 3.95 Å.", "DFT ends in this structure from a learned potential's guess, which lay near the starting structure.", "Formation energy: −2.363 eV per atom, from bcc K (space group Im-3m), hcp Cd (space group P6_3/mmc), α-rhombohedral B (space group R-3m) and O₂ molecules.", "Magnetism: no moments survive from a start with parallel spins.", "Band gap (BLYP): 3.52 eV, indirect, from a point near k = (0.24, 0, −0.45) to Γ. The least direct gap is 3.60 eV, at Γ. Here k is in the reciprocal axes of the conventional cell."]}, "run_times": {"this_calculation": ["The learned potential PET-MAD, first guess at the structure, which DFT may not use (76 atoms): 24 s on 4 vCPUs (Intel Xeon).", "BLYP single point, 2 runs (76 atoms): 27 s (48 k-points) and 48 s (10 k-points, spin-polarised) on 16 vCPUs.", "BLYP relaxation (76 atoms, 10 k-points, 10 steps): 28 s on 16 vCPUs (AMD EPYC).", "BLYP single point with band energies, 3 runs (76 atoms, 10 k-points): from 14 s (bands at 10 k-points) to 50 s (bands at 15 k-points) on 16 vCPUs, summing to 1.7 min.", "Together these used 57 vCPU-minutes."]}}